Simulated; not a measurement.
{"formula": "Sb2S3", "space_group": "P2_1/m", "property": "phonon spectrum", "method": {"name": "harmonic phonons by finite displacements in r²SCAN+rVV10", "program": "Our DFT code for the forces and phonopy 4.13 for the interpolation, with our own scripts for the force constants and sums", "known_error": "In our tests of r²SCAN, 11 of 136 crystals with a measured structure had an imaginary mode, and in 7 crystals whose lowest mode was at 20i to 73i cm⁻¹, VASP's lay within 9 cm⁻¹ of it."}, "notes": ["The force constants are from frozen waves at 8 distinct wavevectors, on a superlattice that is at least 7 Å across.", "The LO–TO splitting is from Born charges and ε∞ found by perturbation theory in our DFT code with r²SCAN.", "The optical frequencies at Γ are without the shift of the longitudinal modes.", "The zone's boundary is listed only where a wave doubles the cell.", "The dispersion's lines are in the reciprocal axes of the conventional cell, and run from Γ up to the wave that doubles the primitive cell. A point with * is interpolated, which is least sure for the lowest branches, and can make a real mode imaginary. At ζ = 0 the longitudinal modes have their shift for that direction. On a superlattice under 10 Å across, a low mode with * can be off by half or more, as one was in our test of HfVGe.", "A negative frequency is an imaginary one.", "Wavevectors q are in the reciprocal axes of the conventional cell.", "The values leave out spin–orbit coupling.", "The remaining notes are on the crystal's structure and ground state.", "Without spin–orbit coupling, a narrow gap in r²SCAN+rVV10 of a compound of Sb, Te, Hg or Tl can be too wide as well as too narrow."], "caution": "Some of these results are doubtful; see the notes after them.", "structure": {"cell": {"a": 7.884, "b": 3.828, "c": 8.368, "beta": 93.94}, "sites": [["Sb", "2e", 0.0416, 0.25, 0.199], ["Sb", "2e", 0.597, 0.25, 0.3232], ["S", "2e", 0.1519, 0.25, 0.6528], ["S", "2e", 0.6405, 0.25, 0.6173], ["S", "2e", 0.8145, 0.25, 0.975]], "relaxed_in": "r²SCAN+rVV10", "starting_structure": "a calculated one from the Alexandria database"}, "values": {"has_imaginary_modes": true, "most_imaginary_frequency_cm-1": -101, "most_imaginary_at": "Γ", "highest_frequency_cm-1": 342, "optical_frequencies_at_gamma_cm-1": [-101, -43, 34, 35, 50, 67, 77, 97, 109, 132, 146, 165, 166, 172, 177, 207, 216, 220, 226, 232, 236, 258, 260, 302, 309, 335, 337], "highest_longitudinal_frequency_at_gamma_cm-1": 341, "frequencies_at_zone_boundary_cm-1": {"q = (0, 0, 1/2)": [-69, -41, 37, 37, 37, 39, 53, 54, 78, 81, 104, 110, 131, 146, 158, 178, 187, 198, 199, 219, 221, 224, 236, 243, 255, 262, 309, 315, 339, 342], "q = (1/2, 0, 1/2)": [-68, -29, 27, 30, 38, 41, 42, 54, 59, 89, 103, 116, 132, 140, 165, 166, 166, 192, 205, 222, 223, 229, 239, 240, 261, 262, 306, 308, 335, 337], "q = (0, 1/2, 1/2)": [-54, -54, 48, 48, 68, 68, 88, 88, 101, 101, 118, 118, 129, 129, 162, 162, 192, 192, 206, 206, 223, 223, 232, 232, 240, 240, 302, 302, 331, 331], "q = (1/2, 0, 0)": [-53, -31, 28, 32, 39, 50, 50, 58, 78, 103, 104, 106, 135, 140, 163, 172, 192, 199, 217, 217, 219, 227, 232, 245, 262, 264, 308, 311, 334, 335], "q = (1/2, 1/2, 0)": [-51, -51, 51, 51, 74, 74, 87, 87, 109, 109, 123, 123, 135, 135, 162, 162, 188, 188, 203, 203, 216, 216, 233, 233, 243, 243, 301, 301, 331, 331], "q = (0, 1/2, 0)": [-44, -44, 47, 47, 71, 71, 86, 86, 100, 100, 119, 119, 142, 142, 160, 160, 177, 177, 211, 211, 221, 221, 233, 233, 245, 245, 301, 301, 331, 331], "q = (1/2, 1/2, 1/2)": [-41, -41, 49, 49, 74, 74, 83, 83, 104, 104, 127, 127, 146, 146, 156, 156, 172, 172, 211, 211, 218, 218, 232, 232, 240, 240, 301, 301, 332, 332]}, "dispersion_cm-1": {"(ζ, 0, 0)": {"ζ = 0": [-101, -43, 0, 0, 0, 34, 35, 50, 69, 97, 100, 132, 146, 160, 165, 166, 172, 207, 216, 218, 220, 226, 232, 252, 258, 262, 305, 309, 335, 338], "ζ = 1/4*": [-72, -40, 18, 32, 32, 34, 44, 52, 63, 88, 103, 134, 143, 143, 161, 169, 185, 204, 216, 218, 219, 226, 232, 248, 261, 263, 308, 309, 335, 336], "ζ = 1/2": [-53, -31, 28, 32, 39, 50, 50, 58, 78, 103, 104, 106, 135, 140, 163, 172, 192, 199, 217, 217, 219, 227, 232, 245, 262, 264, 308, 311, 334, 335]}, "(0, ζ, 0)": {"ζ = 0": [-43, 0, 0, 0, 34, 35, 50, 67, 77, 97, 109, 132, 146, 165, 166, 172, 177, 207, 216, 218, 226, 232, 237, 254, 258, 260, 302, 309, 335, 337], "ζ = 1/4*": [27, 36, 45, 60, 68, 79, 82, 90, 96, 108, 110, 123, 144, 152, 176, 179, 181, 198, 199, 211, 219, 225, 230, 236, 248, 256, 292, 307, 331, 334], "ζ = 11/24*": [-45, -37, 45, 48, 70, 72, 85, 87, 101, 102, 116, 120, 140, 146, 160, 163, 175, 178, 208, 213, 221, 223, 232, 233, 242, 247, 299, 303, 330, 332], "ζ = 1/2": [-44, -44, 47, 47, 71, 71, 86, 86, 100, 100, 119, 119, 142, 142, 160, 160, 177, 177, 211, 211, 221, 221, 233, 233, 245, 245, 301, 301, 331, 331]}, "(0, 0, ζ)": {"ζ = 0": [-101, -43, 0, 0, 0, 34, 35, 50, 72, 97, 103, 132, 146, 162, 165, 166, 172, 193, 207, 216, 220, 226, 232, 245, 258, 263, 309, 323, 335, 341], "ζ = 1/4*": [-85, -42, 21, 26, 30, 35, 39, 54, 67, 87, 104, 132, 141, 145, 160, 172, 187, 190, 205, 218, 220, 225, 233, 245, 256, 263, 309, 319, 338, 341], "ζ = 1/2": [-69, -41, 37, 37, 37, 39, 53, 54, 78, 81, 104, 110, 131, 146, 158, 178, 187, 198, 199, 219, 221, 224, 236, 243, 255, 262, 309, 315, 339, 342]}}, "density_of_states": {"bin_width_cm-1": 20, "percent_of_modes": [1, 4, 7, 8, 6, 7, 6, 5, 7, 6, 9, 11, 5, 2, 2, 5, 7, 0], "percent_imaginary": 3.1}, "mean_frequency_cm-1": null, "zero_point_energy_meV_per_atom": null, "vibrational_entropy_J_per_K_mol_atoms": null, "isochoric_heat_capacity_J_per_K_mol_atoms": null}, "ground_state": {"method": "r²SCAN+rVV10", "program": "our DFT code", "energy_above_hull_meV_per_atom": 56, "magnetic_order": "none"}, "notes_on_the_results": {"notes": ["There are imaginary modes at 8 of the 8 wavevectors that were calculated. The lowest calculated mode is 101i cm⁻¹ at Γ. It has 73% of its kinetic energy on S and 27% on Sb, and moves the atoms mostly along b. S moves furthest. So the crystal would distort at 0 K, unless zero-point motion prevents it. Heat can make such a structure stable, which harmonic phonons can't show.", "The sums over the modes don't count as values, since they need every mode to be real. With every imaginary mode, which is 3.1% of all, taken as a real one of the same size, the sums over the zone give a mean frequency of 166 cm⁻¹, a zero-point energy of 30.8 meV per atom, and at 298 K an entropy of 36.6 and a heat capacity of 23.3 J/(K·mol of atoms). The lowest gap in the spectrum runs from 272 to 292 cm⁻¹.", "The remaining notes are on the crystal's structure and ground state.", "The crystal lies 56 meV per atom above another structure of this formula, one from the Materials Project in space group Pnma, whose strongest bonds, judged by their lengths, form chains."]}, "run_times": {"this_property": ["Our DFT code, r²SCAN+rVV10 single point (10 atoms, 96 k-points): 16 s on 4 vCPUs (AMD EPYC).", "Our DFT code, r²SCAN+rVV10 single point, 82 runs: from 7 s (10 atoms, 96 k-points) to 25 s (20 atoms, 48 k-points) on 16 vCPUs (AMD EPYC), summing to 20 min.", "Our DFT code, r²SCAN DFPT permittivity and Born charges with their ground state (10 atoms, 90 k-points, 432-point k-mesh for the density and further k-points of its own for the field's response): 63 s on 16 vCPUs (AMD EPYC).", "phonopy, phonon spectrum and thermal properties from given force constants (10 atoms): 2 s on 4 vCPUs (AMD EPYC).", "phonopy, phonon density of states from given force constants (10 atoms): 2 s on 4 vCPUs (AMD EPYC).", "phonopy, phonon dispersion from given force constants (10 atoms): 2 s on 4 vCPUs (AMD EPYC).", "Together these used 5.6 vCPU-hours."]}}